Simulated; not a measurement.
{"formula": "CdSe", "space_group": "F-43m", "property": "self-trapping of a carrier as a small polaron", "of": {"carrier": "hole"}, "method": {"name": "r²SCAN+rVV10 supercell at one k-point, searched from several distortions in PBEsol, with the carrier's self-interaction avoided by taking its energy from an orbital of the distorted, neutral cell and its forces from a run with a twentieth of it", "program": "VASP 6.6.1, with our DFT code for the permittivities", "known_error": "In 34 cases in oxides and halides, of which only three were free holes, it agreed with measurement on whether a carrier traps itself."}, "caution": "The crystal's structure or ground state is in some doubt; see the notes after the results.", "structure": {"cell": {"a": 6.101}, "sites": [["Cd", "4a", 0, 0, 0], ["Se", "4c", 0.25, 0.25, 0.25]], "relaxed_in": "r²SCAN+rVV10", "starting_structure": "a calculated one from the Materials Project"}, "values": {"trapping_energy_eV": 0.0}, "ground_state": {"method": "r²SCAN+rVV10", "program": "our DFT code", "energy_above_hull_meV_per_atom": 0, "magnetic_order": "none"}, "notes_on_the_results": {"notes": ["The supercell has 54 atoms, and its images lie 12.9 Å apart. In that cell, at one mean-value k-point, away from Γ, VASP relaxed two starting distortions with PBEsol, in which none bound the hole, and then the likeliest of them with r²SCAN+rVV10. In r²SCAN+rVV10, at that k-point, the undistorted cell's highest filled orbital is 81% on Se and 19% on Cd, counting only what lies within spheres about the atoms.", "No self-trapped hole was found. From the likeliest starting structure it spread too far to count as localised in both functionals, even when the forces that it exerts on the atoms were artificially increased. So the trapping energy is given as 0. A large polaron, wider than the cell, isn't ruled out.", "A starting distortion around a single atom was calculated for Se and Cd. The valence-band top is mixed with Cd's 4d levels, which r²SCAN+rVV10 puts too high. That favours a free hole, so a hole that would trap itself may have been missed.", "The remaining notes are on the crystal's structure and ground state.", "At its size, the gap in r²SCAN+rVV10 is typically 20 to 40% too narrow, by our tests, and can be under half the real one."]}, "run_times": {"this_property": ["Our DFT code, r²SCAN single point, 2 runs (2 atoms): 3 s (6×6×6 k-mesh) and 4 s (9×9×9 k-mesh) on 4 vCPUs (Intel Xeon).", "Our DFT code, r²SCAN single point with band energies, 2 runs (2 atoms, 6×6×6 k-mesh): 3 s (bands at 2 k-points) and 4 s (bands at 45 k-points) on 4 vCPUs (Intel Xeon).", "Our DFT code, r²SCAN DFPT Γ-point phonons, permittivity and Born charges with their ground state (2 atoms, 7×7×7 k-mesh, 10×10×10 k-mesh for the density and further k-points of its own for the field's response): 19 s on 4 vCPUs (AMD EPYC).", "pydefect, finite-size charge corrections: 2 s on 4 vCPUs (AMD EPYC)."]}}